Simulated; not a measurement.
{"formula": "ScHfPt2", "space_group": "Cmcm", "property": "optical response and colour of a metal", "method": {"name": "r²SCAN", "program": "dft", "known_error": "In our tests on 21 metals, its reflectance near 633 nm missed the measured one by 4 percentage points in the median, but by 19 to 28 in copper, TiN and AuAl₂, and in an earlier test by 38 in VN."}, "notes": ["The spectrum is that of independent particles, without local fields or spin–orbit coupling. The free electrons' damping isn't calculated, but taken as 0.1 eV. The transitions between bands are smeared by 0.1 eV, and their lifetimes, which would smooth peaks and dips, are left out.", "A reflectance is a flat surface's at normal incidence, and the colour is that of its mirror reflection in daylight. They and ε are means over polarisations. The film is free-standing and has that mean ε, and the sunlight is AM1.5G. The sphere is far smaller than the wavelength, and a value for a range is a mean over photon energy.", "The lowest plasmon is taken as the first energy at which ε₁ rises through zero with an ε₂ under 2, or under 5 if that zero is sharp. The strongest peak of energy loss can lie far higher. Over 8 eV ε₁ often grazes zero, so the plasmon can be many eV wide, and another zero could have counted. Its energy hasn't been tested against measurement."], "values": {"unscreened_plasma_energy_of_free_electrons_eV": 4.11, "least_unscreened_plasma_energy_over_polarisations_eV": 2.13, "polarisation_of_plasmon_and_onset": "along a", "lowest_plasmon_eV": 13.2, "interband_onset_eV": null, "reflectance_percent": {"450 nm": 40, "550 nm": 50, "633 nm": 59, "650 nm": 62}, "permittivity_at_633_nm": {"ε1": -6.6, "ε2": 16}, "interband_ε2": {"0.5 eV": 49, "0.75 eV": 42, "1 eV": 39, "1.25 eV": 33, "1.5 eV": 28, "2 eV": 15, "3 eV": 7.1, "5 eV": 14}, "plasmonic_quality_−ε1/ε2_at_633_nm": 0.41, "colour_CIELAB": {"L*": 77, "a*": 2, "b*": 12, "C*": 12}, "sunlight_absorbed_by_an_opaque_piece_percent": 42, "daylight_through_a_10_nm_film_percent": 33, "width_of_hyperbolic_range_eV": 0.0, "absorption_of_a_small_sphere_in_water_um2_per_um3": {"400 to 700 nm": 22, "700 to 1350 nm": 4.5}, "mean_interband_ε2_from_800_to_2500_nm": 38}, "structure": {"cell": {"a": 3.508, "b": 19.263, "c": 4.297}, "sites": [["Sc", "4c", 0, 0.0585, 0.25], ["Hf", "4c", 0, 0.8074, 0.25], ["Pt", "4c", 0, 0.4397, 0.25], ["Pt", "4c", 0, 0.6683, 0.25]], "relaxed_in": "r²SCAN", "starting_structure": "a calculated one from the Alexandria database"}, "ground_state": {"method": "r²SCAN", "program": "dft", "energy_above_hull_meV_per_atom": 33, "magnetic_order": "none"}, "notes_on_the_results": {"notes": ["The free electrons' plasma energy is 4.11 eV (6.0 along a, 2.1 along b and 3.1 along c). The plasmon is given for light polarised along a, where the crystal conducts best. That polarisation's ε₁ first rises through zero at 2.36 eV, but with an ε₂ of 8.1 that is too damped to count as a plasmon. The lowest zero that is sharp, or has little loss, is the plasmon at 13.20 eV.", "Up to 8 eV, the mean ε₂ of the transitions between bands has a local peak of 14 at 5.1 eV. For light polarised along a, the ε₂ of the transitions between bands is already over 1 at 0.3 eV, the lowest energy that is looked at, so no onset is given. A clear window, in which it stays under 1 just above the plasmon, is looked for only where the plasmon lies under 5 eV.", "At 633 nm, depending on the polarisation, it reflects 54% along a, 61% along b and 63% along c, a contrast of 9 points.", "Between 0.5 and 5 eV, a small sphere of it in water absorbs with its most prominent peak at 2.84 eV, where its cross-section for each volume is 30 μm² per μm³ and ε is −0.81 + 8.2i for the polarisation that absorbs most. The sphere's plasmon needs ε₁ near −3.5 and a small ε₂.", "From 0.3 eV, the lowest energy that is looked at, to 1.55 eV, ε₁ is negative for one polarisation and positive for another, and that is the widest of several such stretches. But to count as hyperbolic it has to be larger in size than ε₂ in both, and no such range is 0.05 eV wide. Within that stretch it comes nearest at 0.36 eV, where ε is −234 + 110i along a, 50 + 61i along b and −30 + 62i along c."]}, "run_times": {"this_property": ["r²SCAN single point with independent-particle optics (8 atoms, 432 k-points, 159 bands, k·p interpolation between the k-points): 2.5 min on 4 vCPUs (AMD EPYC)."]}}